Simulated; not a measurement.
{"formula": "Ag2Zn2F7", "space_group": "Fd-3m", "property": "magnetic moments under pressure", "method": {"name": "r²SCAN, from cells of slightly less and more volume with the shape and atoms relaxed, at 0 K", "program": "dft", "known_error": "In our tests of r²SCAN on three strongly magnetic metals, the net moment's fall with pressure was within 12% of the measured one in two of them, but three times too small in YFe₂, and in 29 crystals whose d ln m/d ln V was 1 or more, another meta-GGA found no magnetic order in half, and typically differed by a factor of two in the rest."}, "notes": ["The remaining notes are on the crystal's structure and ground state.", "Without a U, r²SCAN can turn an insulating oxide or halide with moments into a metal.", "r²SCAN can give a metal moments that are too large, or that the real one lacks, and can choose the wrong order."], "caution": "The crystal's structure or ground state is in some doubt; see the notes after the results.", "values": {"log_moment_slope_with_log_volume": 0.06, "hydrostatic_bulk_modulus_GPa": 101}, "structure": {"origin_choice": 2, "cell": {"a": 10.372}, "sites": [["Ag", "16c", 0, 0, 0], ["Zn", "16d", 0.5, 0.5, 0.5], ["F", "8a", 0.125, 0.125, 0.125], ["F", "48f", 0.4193, 0.125, 0.125]], "relaxed_in": "r²SCAN", "starting_structure": "a calculated one from the Alexandria database"}, "ground_state": {"method": "r²SCAN", "program": "dft", "energy_above_hull_meV_per_atom": 11, "magnetic_order": "ferromagnetic"}, "notes_on_the_results": {"notes": ["With 2% less and more volume (steps of 0.02 in ln V), and the shape and atoms relaxed, in the same magnetic order, the pressure changes by +2.12 and −1.93 GPa, which is a bulk modulus of 101 GPa.", "The integral of the spin density's size, which is 0.10 μB per atom, changes by −0.11% when squeezed and by +0.11% when stretched, so d ln m/d ln V is 0.06. The net moment doesn't change.", "The remaining notes are on the crystal's structure and ground state.", "The Ag ions lie on a symmetry axis and, by a rough count from the net moment, may have their d level partly filled, and no run started from a Jahn–Teller distortion that alternates from ion to ion. So r²SCAN could have missed a gap that needs such a distortion, or an order of the orbitals or charges.", "The ground state's Fermi level lies about 0.2 eV below a gap of about 2.7 eV, with 2 holes between them for every 22 atoms."]}, "run_times": {"this_property": ["r²SCAN relaxation in a fixed cell, 3 runs (22 atoms, 7×7×7 k-mesh, spin-polarised): from 17 s to 22 s (both of those: 3 steps) on 16 vCPUs (AMD EPYC), summing to 59 s."]}}